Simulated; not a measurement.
{"formula": "Hf2ZrGaN", "space_group": "Cmcm", "property": "Bader charges", "method": {"name": "r²SCAN, with Bader's analysis of the density", "program": "our DFT code", "known_error": "In our tests on over 100 crystals, our DFT code's and VASP's mean charges of an element differed by 0.01 e in the median, and by about 0.3 e at most, in perchlorates, where our DFT code's match a calculation with all the electrons."}, "notes": ["A Bader charge is not an oxidation state: in a salt it's usually smaller, and in an alloy it also counts how the atoms share the space.", "Our own script averages the atoms' charges, and gives any maximum of the density on a bond between two like atoms of a non-metal or metalloid to those atoms.", "Electrons between the atoms, as in an electride, count as an atom's unless the density has a maximum there.", "The values leave out spin–orbit coupling."], "structure": {"cell": {"a": 3.359, "b": 11.22, "c": 8.801}, "sites": [["Hf", "8f", 0, 0.3716, 0.0455], ["Zr", "4c", 0, 0.0499, 0.25], ["Ga", "4c", 0, 0.7496, 0.25], ["N", "4a", 0, 0, 0]], "relaxed_in": "r²SCAN", "starting_structure": "a calculated one, made by putting other elements into a structure from the Materials Project or the Crystallography Open Database and relaxing it with the learned potential PET-OMat"}, "values": {"mean_charges_e": {"Hf": 1.25, "Zr": 1.23, "Ga": -1.73, "N": -2.0}, "mean_basin_volumes_Å3": {"Hf": 15.9, "Zr": 15.6, "Ga": 23.4, "N": 12.1}}, "ground_state": {"method": "r²SCAN", "program": "our DFT code", "energy_above_hull_meV_per_atom": 5, "magnetic_order": "none"}, "run_times": {"this_property": ["Our DFT code, r²SCAN single point with Bader charges (10 atoms, 576 k-points): 48 s on 4 vCPUs (AMD EPYC)."]}}